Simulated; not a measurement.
{"formula": "CsRbPd2O4", "space_group": "Amm2", "property": "orbital make-up of the electronic states", "method": {"name": "r²SCAN, with Löwdin's projections of the states", "program": "our DFT code", "known_error": "In our tests on 61 crystals, our DFT code and VASP agreed within 0.05 eV on a centre and 1 point on a share nine times in ten, but another choice of orbitals often changes a share by 10 to 60% of itself, and typically moves a centre by 0.1 eV, or by 0.3 for an early metal's d and 0.7 for a metal's p."}, "notes": ["Our DFT code projects the states on free atoms' orbitals, made orthogonal by Löwdin's method, and our own script averages over energy, so counts and shares are approximate.", "A shell's centre is the mean energy of the middle 80% of its filled states, over all its element's atoms, and its marks are the means around their 10% and 90% points. Its count includes its share of the bonds, so a formally empty shell has one too.", "What a shell has below the lowest energy that is counted, as in the 2s bands of N, O and F, is left out, so its count can be short.", "Energies are from the Fermi level, and states are counted down to −12 eV, or −17 for Cs 5p and Rb 4p. A shell may have gaps between its marks, so its centre is a mean and needn't be a level. Weight in a distant band can pull a mark far out, and the centre too.", "Densities of states are of both spins, and are converged to about 5%, except beside narrow peaks and in dips. Those at the Fermi level are averaged over about 0.1 eV, so beside a steep edge they take in its tail.", "The empty d shells of Cs and Rb aren't projected on, though those of Ca, Sr and Ba are. So the other atoms' figures take in part of that weight, and can read up to about a fifth higher than they would beside one of those three.", "The rest of the states lies in shells that aren't named, such as most elements' outer s, or in no orbital, as between the atoms. Most metals' empty p shells aren't projected on, so their neighbours' counts and shares take in part of that weight.", "These states are calculated without spin–orbit coupling, which would split Cs 5p and Rb 4p.", "The remaining notes are on the crystal's structure and ground state.", "Without a U, r²SCAN can turn an insulating oxide or halide with moments into a metal.", "r²SCAN can give a metal moments that are too large, or that the real one lacks, and can choose the wrong order."], "caution": "The crystal's structure or ground state is in some doubt; see the notes after the results.", "values": {"filled_shells": {"Cs 5p": {"electrons_per_atom": 5.9, "centre_eV": -7.68, "lower_mark_eV": -7.8, "upper_mark_eV": -6.5}, "Rb 4p": {"electrons_per_atom": 6.0, "centre_eV": -10.44, "lower_mark_eV": -10.5, "upper_mark_eV": -10.4}, "Pd 4d": {"electrons_per_atom": 8.2, "centre_eV": -2.86, "lower_mark_eV": -5.6, "upper_mark_eV": -0.6}, "O 2p": {"electrons_per_atom": 4.9, "centre_eV": -3.03, "lower_mark_eV": -5.6, "upper_mark_eV": -0.6}}, "states_at_the_fermi_level_per_eV_per_atom": 0.15, "mean_states_per_eV_per_atom_in_ranges_from_the_fermi_level": {"−1.5 to 0 eV": 0.8, "−0.3 to 0 eV": 0.3, "0 to 0.3 eV": 0.18, "0 to 1.5 eV": 0.17}, "shares_at_the_fermi_level_percent": {"O 2p": 56, "Pd 4d": 39, "the rest": 5}, "states_at_the_fermi_level_per_eV_per_atom_of_its_element": {"Pd 4d": 0.24, "O 2p": 0.17}}, "structure": {"cell": {"a": 5.9, "b": 5.008, "c": 12.34}, "sites": [["Cs", "2a", 0, 0, 0], ["Rb", "2b", 0.5, 0, 0.3839], ["Pd", "2a", 0, 0, 0.6936], ["Pd", "2b", 0.5, 0, 0.689], ["O", "4c", 0.2472, 0, 0.5859], ["O", "4c", 0.2563, 0, 0.7965]], "relaxed_in": "r²SCAN", "starting_structure": "a calculated one from the Open Quantum Materials Database"}, "ground_state": {"method": "r²SCAN", "program": "our DFT code", "energy_above_hull_meV_per_atom": 51, "magnetic_order": "ferromagnetic", "kind_of_order_is_decided_in_this_method": false}, "notes_on_the_results": {"notes": ["Within 1.5 eV of the Fermi level the density of states, per eV and atom and averaged over about 0.1 eV, is highest (1.59) at −0.55 eV. It stays above half of that from −0.88 to −0.28 eV. Within 1.5 eV of the Fermi level it is lowest (0.000) at the upper end of that range.", "The remaining notes are on the crystal's structure and ground state.", "The magnetic order is undecided, since the lowest states are too close to rank with confidence."]}, "run_times": {"this_property": ["Our DFT code, r²SCAN single point with density of states (8 atoms, 384 k-points, 2,156-point k-mesh for the density of states, spin-polarised): 2.5 min on 16 vCPUs (Intel Xeon)."]}}